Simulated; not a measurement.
{"formula": "Cs3RhBr6", "space_group": "C2/m", "property": "refractive index and optical absorption", "method": {"name": "r²SCAN+rVV10 by independent particles, moved to HSE06's gap, without excitons, local fields, phonons or spin–orbit coupling", "program": "dft", "known_error": "In our tests on 54 crystals with direct gaps over 1.2 eV, it missed the refractive index measured below the gap by 3% on average, while Abbe numbers were about a quarter too high, and absorption near the edge was often only half the measured."}, "notes": ["If this gap lies between the filled and the empty d levels of Rh, excitations within that shell can absorb light far below it.", "The onsets share the error of HSE06's gap. In our tests on 13 compounds of Ru, Rh or Os without moments, to which it gave under 2.3 eV, HSE06's gap was always wider than the measured one, by 0.35 eV on average.", "Coordinates of k are in the reciprocal axes of the conventional cell.", "The remaining notes are on the crystal's structure and ground state.", "In our tests on compounds of Rh, Ir, Pd, Pt or Au with oxygen or a halogen, the gap in r²SCAN+rVV10 was typically 30 to 50% narrower than HSE06's, which may itself be too wide."], "caution": "Some of these results are doubtful; see the notes after them.", "values": {"refractive_index_at_long_wavelengths": 1.85, "electronic_permittivity": 3.42, "refractive_index_at_589_nm": 1.92, "refractive_index_at_589_nm_by_polarisation": {"at 9° from a": 1.91, "along b": 1.91, "nearly perpendicular to the ab plane": 1.93}, "birefringence_at_long_wavelengths": 0.021, "birefringence_at_589_nm": 0.024, "abbe_number": 17, "onset_of_direct_absorption_at_1_per_μm_eV": 3.3, "onset_above_band_gap_eV": 0.14, "onset_of_direct_absorption_at_10_per_μm_eV": 4.09, "direct_absorption_at_589_nm_per_μm": 0, "efficiency_of_an_ideal_solar_cell_0.5_μm_thick_by_direct_absorption_percent": 1.9}, "structure": {"cell": {"a": 13.424, "b": 7.731, "c": 8.504, "beta": 121.44}, "sites": [["Cs", "2a", 0, 0, 0], ["Cs", "4i", 0.2315, 0, 0.7375], ["Rh", "2d", 0, 0.5, 0.5], ["Br", "4i", 0.2958, 0, 0.2273], ["Br", "8j", 0.0519, 0.2732, 0.3465]], "relaxed_in": "r²SCAN+rVV10", "starting_structure": "a calculated one from the Alexandria database"}, "ground_state": {"method": "r²SCAN+rVV10", "program": "dft", "energy_above_hull_meV_per_atom": 61, "magnetic_order": "none"}, "notes_on_the_results": {"notes": ["Every transition is moved up by 1.22 eV, which makes the least direct gap 3.19 eV, as in HSE06. The band gap in HSE06 is 3.17 eV, and without phonons nothing is absorbed between the two.", "The transition across r²SCAN+rVV10's least direct gap, at the zone-boundary point k = (1, 0, 0), is forbidden or nearly so: its Kane energy 2|p|²/m is under 0.01 eV. The first transition at that point whose mean Kane energy is 1 eV or more lies 1.09 eV higher.", "The polarisations' onsets lie close together: their spread, from where one reaches 1 per μm to where all do, is 0.02 eV.", "Up to 10 eV, the mean ε₂, smoothed by 0.1 eV, has peaks of 0.39 at 3.5 eV, 5.0 at 4.4 eV, 6.8 at 6.0 eV and 3.1 at 8.2 eV.", "Sunlight (AM1.5G) offers 1.1 mA/cm² above the band gap of 3.17 eV, of which a film 500 nm thick on a mirror, with no reflection at its front, absorbs 0.7. With only the radiative loss of a perfect absorber with that gap, a film's efficiency would be 1.9%.", "Spin–orbit coupling, which is left out, narrows the band gap by 0.09 eV, and may move the onsets by as much."]}, "run_times": {"this_property": ["HSE06 single point with band energies (10 atoms, 3×3×3 k-mesh, bands at 7 k-points): 22 s on 16 vCPUs (Intel Xeon).", "r²SCAN+rVV10 single point with independent-particle optics (10 atoms, 48 k-points, 112 bands, k·p interpolation between the k-points): 69 s on 4 vCPUs (Intel Xeon).", "r²SCAN+rVV10 single point with independent-particle optics (10 atoms, 48 k-points, 1 k-point for the optics, 27 empty bands): 42 s on 4 vCPUs (Intel Xeon).", "Together these used 13 vCPU-minutes."]}}